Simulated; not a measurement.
{"formula": "ScCrIr4Ga2", "space_group": "P4/mmm", "property": "magnetocrystalline anisotropy and orbital moments", "method": {"name": "r²SCAN with spin–orbit coupling, in the projected form, by second variation, summed by tetrahedra", "program": "dft", "known_error": "On 20 ferromagnetic metals in our tests, given their measured structures and orders, it had the measured easy direction for 16 and the anisotropy constant within a factor of two for 10, but another order can reverse its sign. r²SCAN has no unique form for spins that can tilt. On 60 random magnets with small cells, in the DFT code but with smearing, older PAW data and coarser k-meshes, the spin–orbit part in its multicollinear form, which we trust less, differed from the projected form's by a median of 21%, and had the other sign for 6. In the projected form, second variation came within 10% of self-consistent runs for 56 of the 58 of those that had both."}, "notes": ["In the calculated order, spins are opposed in all of the Cr–Cr pairs at 4.18 Å and in none at 5.91 Å. The real crystal's pattern can be another.", "With so heavy an element, second variation can be a third off a self-consistent result.", "The anisotropy is for 0 K, and includes the dipolar energy. We haven't tested the orbital moments against measurements.", "The remaining notes are on the crystal's structure and ground state.", "r²SCAN can give a metal moments that are too large, or that the real one lacks, and can choose the wrong order."], "structure": {"cell": {"a": 4.176, "c": 6.614}, "sites": [["Sc", "1a", 0, 0, 0], ["Cr", "1d", 0.5, 0.5, 0.5], ["Ir", "4i", 0, 0.5, 0.2663], ["Ga", "1b", 0, 0, 0.5], ["Ga", "1c", 0.5, 0.5, 0]], "relaxed_in": "r²SCAN", "starting_structure": "a calculated one from the Open Quantum Materials Database"}, "values": {"anisotropy_constant_MJ_per_m3": -2.62, "anisotropy_energy_meV_per_magnetic_atom": -1.9, "easy_plane_at_right_angles_to": "c", "direction_is_clear_of_the_k_point_error": true, "orbital_moments_μB": {"spins along c": {"Cr": 0.034}, "spins along a": {"Cr": 0.063}}}, "ground_state": {"method": "r²SCAN", "program": "dft", "energy_above_hull_meV_per_atom": 0, "magnetic_order": "antiferromagnetic"}, "notes_on_the_results": {"notes": ["Spin–orbit coupling is added to the collinear state by second variation. In r²SCAN the spin moments within atomic spheres are Cr ±2.42 μB.", "The spins lie in the plane at right angles to c. Along c they cost 1.89 meV per magnetic atom more, so K = −2.62 MJ/m³, to within about 0.07 from the k-points and how they are summed.", "In meV per magnetic atom, the energy along a less that along c is made of −1.92 from spin–orbit coupling in second variation with smearing, +0.02 from removing the smearing and +0.01 from the dipolar fields between the atoms (without a sample's shape). Half the change in each element's spin–orbit energy is Sc +0.00, Cr −0.05, Ir −1.89, Ga −0.01. That splits what two elements cause together equally between them, and would add up to the first part if second order were exact.", "Orbital moments are means over a site's atoms, projected on orthogonalised (Löwdin) atomic orbitals, in second variation, and positive where parallel to the atom's spin.", "The dipolar part is summed over the spin density of the run without spin–orbit coupling. It leaves out each atom's field on itself, taking an atom to be all the points that lie nearest to it.", "In its projected form, r²SCAN sees the spin density only along the direction that is being tested, so a tilt of the spins away from that direction has no exchange field.", "The finest k-mesh has 1,944 points. The directions' energies are summed on it by tetrahedra, which have no smearing but converge more slowly with the k-mesh. The density, the spin and orbital moments and the elements' shares have a Gaussian smearing of 0.1 eV. The PAW data and the cutoff, of 627 eV, are the defaults of the DFT code."]}, "run_times": {"this_property": ["r²SCAN single point (16 atoms, 243 k-points, spin-polarised): 33 s on 8 vCPUs (Intel Xeon).", "NumPy and SciPy, dipolar sum over the spin density: 9 s on 8 vCPUs (Intel Xeon).", "r²SCAN single point with force-theorem magnetic anisotropy, continued from the converged state (16 atoms, 243 k-points, 1,944-point k-mesh for the non-self-consistent bands, spin-polarised): 5.2 min on 8 vCPUs (Intel Xeon).", "Together these used 47 vCPU-minutes."]}}